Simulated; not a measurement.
{"formula": "Zn2InRuO6", "space_group": "C2/c", "property": "magnetic ordering temperature, exchange couplings and magnons", "method": {"name": "r²SCAN linear response, with a classical Monte Carlo", "program": "The DFT code and UppASD 6.0.2", "known_error": "On insulators it came within a fifth of the measured ordering temperature for 10 of 16 in our first test, but within a quarter for only 3 of 11 in a second, where it gave 0.5 to 5 times the measured one."}, "notes": ["These values belong to the calculated collinear order, which may well not be the real one, and another order would have others.", "The spins are turned slightly, with all the electrons free to relax, and the energy is mapped on E = −Σ J e·e over pairs of unit vectors, so a positive J favours parallel spins.", "The response is on a k-mesh of 48 points, with 412 empty bands and a smearing of 0.05 eV.", "The model leaves out anisotropy, which can hold a collinear order against a small gain.", "The Curie–Weiss temperature is much rougher than an ordering temperature, and can have the wrong sign where couplings compete.", "A coupling's neighbours are the number of such pairs that an atom of its first site has, on average.", "With the same couplings, quantum spins S would have mean-field and Curie–Weiss temperatures (S + 1)/S times as large as these classical ones.", "An element's sites are numbered as they come in the structure.", "The remaining notes are on the crystal's structure and ground state.", "A non-collinear magnetic order, of which none was calculated, may be lower.", "r²SCAN can choose the wrong magnetic order, or give one to a crystal that really has none."], "caution": "Some of these results are doubtful; see the notes after them.", "values": {"neel_temperature_K": null, "mean_field_temperature_K": null, "curie_weiss_temperature_K": -277, "model_keeps_the_order": false, "magnon_bandwidth_meV": null, "mean_spins_with_what_they_induce_μB": {"Ru": 2.85}, "chief_couplings": [{"pair": "Ru–Ru", "distance_Å": 4.98, "neighbours": 2, "spins": "half opposed", "J_meV": -16.7}, {"pair": "Ru–Ru", "distance_Å": 5.21, "neighbours": 2, "spins": "parallel", "J_meV": -1.4}, {"pair": "Ru–Ru", "distance_Å": 5.45, "neighbours": 2, "spins": "opposed", "J_meV": -14.1}, {"pair": "Ru–Ru", "distance_Å": 5.7, "neighbours": 1, "spins": "opposed", "J_meV": -0.39}, {"pair": "Ru–Ru", "distance_Å": 5.7, "neighbours": 1, "spins": "parallel", "J_meV": -0.29}, {"pair": "Ru–Ru", "distance_Å": 5.84, "neighbours": 2, "spins": "opposed", "J_meV": -2.8}]}, "structure": {"cell": {"a": 9.605, "b": 9.169, "c": 5.449, "beta": 97.62}, "sites": [["Zn", "8f", 0.1819, 0.0942, 0.302], ["In", "4e", 0, 0.4104, 0.25], ["Ru", "4e", 0, 0.773, 0.25], ["O", "8f", 0.1059, 0.2443, 0.0764], ["O", "8f", 0.1126, 0.401, 0.6264], ["O", "8f", 0.1248, 0.0905, 0.6365]], "relaxed_in": "r²SCAN", "starting_structure": "a calculated one from the Alexandria database"}, "ground_state": {"method": "r²SCAN", "program": "dft", "energy_above_hull_meV_per_atom": 24, "magnetic_order": "antiferromagnetic"}, "notes_on_the_results": {"notes": ["In this calculation it is an insulator. The moments on O1 (0.13 μB) and O3 (0.17 μB) count as induced, and not as spins.", "All of one atom's couplings add up to: Ru +31.4 meV. In such a sum each counts as positive where it favours this order. The model fades them out between 7 and 14 Å, and each sum is of the faded ones, though the chief couplings are given whole. In the model, parallel spins lie 51 meV per spin above this order, with the structure held.", "Cooled in UppASD, the model ends in a spiral or canted state, 2.7 meV per spin below this order. That gain is 14.8% of the cooled state's energy. In that state the Ru–Ru pairs at 4.98 Å that are parallel in this order have a mean cosine of −0.38, and the Ru–Ru pairs at 4.98 Å that are opposed in this order have a mean cosine of −0.38.", "In a classical Monte Carlo (UppASD) the cooled state orders at 47 K, against 141 K in mean field. Since that state isn't the collinear order that was calculated, neither of its temperatures is given as a value. Couplings from small turns may not hold so far from the calculated order, so they suggest only that turning some spins would lower it.", "The remaining notes are on the crystal's structure and ground state.", "Without a U, the gap in r²SCAN of a compound with moments on an open d shell can be several times too narrow.", "The ground state leaves out spin–orbit coupling, which is strong on Ru, and can change or remove the moments, and with them the order and any gap."]}, "run_times": {"this_property": ["r²SCAN single point (40 atoms, 36 k-points, spin-polarised, light settings): 11 s on 16 vCPUs (AMD EPYC).", "r²SCAN single point with exchange couplings (40 atoms, 48 k-points, spin-polarised): 18 min on 16 vCPUs (AMD EPYC).", "UppASD, classical Heisenberg Monte Carlo temperature scan with the model's ground state (4 spins and 188 couplings per cell, supercells of some thousands of spins): 25 s on 16 vCPUs (AMD EPYC).", "Together these used 4.9 vCPU-hours."]}}